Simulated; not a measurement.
{"formula": "KAg11V4O16", "space_group": "Pbca", "property": "relaxed structure and ground state", "method": {"name": "r²SCAN+D3", "program": "dft", "in_general": "The crystal is relaxed with density functional theory in a plane-wave PAW code, using r²SCAN+D3, with spin. That is r²SCAN, a meta-GGA functional, with the D3(BJ) correction for dispersion forces. DFT starts from a learned potential's guess (PET-MAD or PET-OMat) where that lies near the starting structure, and from the starting structure too where the guess goes far. A few collinear magnetic orders are tried wherever a moment survives, and the relaxation keeps the starting symmetry unless such an order lowers it. All this is at 0 K, for perfectly ordered crystals, without zero-point energy, spin–orbit coupling or a Hubbard U. D3 adds an attraction between pairs of atoms, whose strength goes by their elements and their numbers of neighbours. It is used with Becke–Johnson damping and without its three-body term. D4 has one, but its pair terms differ too, since they depend on charges and have other fitted numbers. In the binding between layers, chains or molecules, that difference outweighed the triples in about half of 38 crystals that we compared. For some elements the pairs' strength can change abruptly with the number of neighbours, which put steps of up to 75 meV per atom in the energies of their measured crystals as we scaled the cells. Such steps turned up with Cr, Mn, Fe, Co, Ni, Ge, Mo, Tc, Ru, Pd, In, Sn, W, Re, Tl and Pb, though seldom with some of them."}, "values": {"volume_Å3_per_atom": 13.95, "density_g_per_cm3": 6.27, "formation_energy_eV_per_atom": -1.348, "band_gap_eV": 1.09, "least_direct_gap_eV": 1.09, "magnetic_order": "none"}, "structure": {"cell": {"a": 10.413, "b": 16.314, "c": 10.507}, "sites": [["K", "4a", 0, 0, 0], ["Ag", "4b", 0, 0, 0.5], ["Ag", "8c", 0.026, 0.1371, 0.2813], ["Ag", "8c", 0.0298, 0.6359, 0.7899], ["Ag", "8c", 0.2077, 0.626, 0.99], ["Ag", "8c", 0.2083, 0.1247, 0.4792], ["Ag", "8c", 0.2469, 0.2465, 0.7696], ["V", "8c", -0.0005, 0.2276, 0.9908], ["V", "8c", 0.2394, 0.0019, 0.7375], ["O", "8c", 0.0882, 0.665, 0.4146], ["O", "8c", 0.0794, 0.0002, 0.6886], ["O", "8c", 0.0935, 0.2119, 0.5915], ["O", "8c", 0.0996, 0.1716, 0.8953], ["O", "8c", 0.1035, 0.7162, 0.11], ["O", "8c", 0.1837, 0.0828, 0.1782], ["O", "8c", 0.1873, 0.5875, 0.6774], ["O", "8c", 0.2446, 0.0022, 0.9011]], "relaxed_in": "r²SCAN+D3", "starting_structure": "a measured one from the Crystallography Open Database", "before_relaxation": {"space_group": "Pbca", "cell": {"a": 10.545, "b": 16.533, "c": 10.629}, "sites": [["K", "4a", 0, 0, 0], ["Ag", "4b", 0, 0, 0.5], ["Ag", "8c", 0.0185, 0.133, 0.2771], ["Ag", "8c", 0.0263, 0.632, 0.7862], ["Ag", "8c", 0.2149, 0.6259, 0.9903], ["Ag", "8c", 0.2156, 0.1233, 0.4781], ["Ag", "8c", 0.2449, 0.2462, 0.7547], ["V", "8c", 0.0012, 0.2316, 0.9866], ["V", "8c", 0.2405, 0.001, 0.7363], ["O", "8c", 0.0813, 0.6674, 0.421], ["O", "8c", 0.0836, 0.0002, 0.6836], ["O", "8c", 0.0892, 0.2055, 0.5844], ["O", "8c", 0.104, 0.1804, 0.8909], ["O", "8c", 0.104, 0.7136, 0.1089], ["O", "8c", 0.185, 0.0844, 0.1836], ["O", "8c", 0.1846, 0.5846, 0.6779], ["O", "8c", 0.2436, 0.0029, 0.8977]]}}, "measured": ["The calculation began from the structure of COD 1509622 (Jansen and Kovalevskiy, Zeitschrift fuer Anorganische und Allgemeine Chemie, 2006, doi:10.1002/zaac.200500411)."], "notes_on_the_results": {"notes": ["Relaxed KAg₁₁V₄O₁₆: space group Pbca, 128 atoms in the primitive cell, 13.95 Å³ per atom, 6.27 g/cm³", "Neighbours: K has 12 O at 2.75 to 3.37 Å [distorted KO₁₂ icosahedron]. Ag1 has 4 O (2 at 2.15 and 2 at 2.86 Å, the nearest two 180° apart) and 8 Ag at 2.98 to 3.22 Å. Ag2 has 4 O at 2.16 to 2.52 Å and 2 Ag at 2.82 and 2.99 Å [AgO₄, with angles of 91 to 167°]. Ag3, Ag4 and Ag5 have 4 O at 2.17 to 2.50 Å and 3 Ag at 2.81 to 3.14 Å [AgO₄, with angles of 85 to 165°]. Ag6 has 6 O at 2.36 to 3.02 Å and 4 Ag (1 at 2.95, 1 at 2.99 and 2 at 3.07 Å). V1 and V2 have 4 O at 1.69 to 1.76 Å [VO₄ tetrahedron, angles 107 to 114°]. O1, O7 and O8 have 1 V at 1.69 to 1.72 Å, 3 Ag (2 at 2.17 to 2.43 and 1 at 2.71 to 2.86 Å) and 1 K at 2.75 to 3.05 Å. O2 has 1 V at 1.74 Å, 3 Ag (1 at 2.15, 1 at 2.50 and 1 at 2.52 Å) and 1 K at 3.37 Å. O3 has 1 V at 1.75 Å and 3 Ag (1 at 2.18, 1 at 2.20 and 1 at 2.52 Å). O4 has 1 V at 1.71 Å, 3 Ag (2 at 2.36 and 1 at 2.44 Å) and 1 K at 3.18 Å. O5 has 1 V at 1.76 Å and 3 Ag (1 at 2.19, 1 at 2.22 and 1 at 2.37 Å). O6 has 1 V at 1.71 Å, 2 Ag at 2.16 and 2.38 Å and 1 K at 3.00 Å. The shortest Ag–V distance is 3.13 Å, K–Ag 3.66 Å and K–V 3.69 Å.", "DFT ends in this structure both from the starting structure and from a learned potential's guess.", "Formation energy: −1.348 eV per atom, from bcc K (space group Im-3m), fcc Ag (space group Fm-3m), bcc V (space group Im-3m) and O₂ molecules.", "Magnetism: no moments. No lower state came from starting with parallel or opposed spins.", "Band gap (r²SCAN+D3): 1.09 eV, direct, at Γ. The valence bands are as high at a point near k = (0.33, 0, 0), to within 0.01 eV. Here k is in the reciprocal axes of the conventional cell."]}, "run_times": {"this_calculation": ["The learned potential PET-OMat, first guess at the structure, which DFT may not use (128 atoms): 26 s on 4 vCPUs (AMD EPYC).", "r²SCAN+D3 single point, 4 runs (128 atoms): from 47 s (4 k-points, light settings) to 4.6 min (8 k-points, spin-polarised) on 16 vCPUs (Intel Xeon), summing to 9.1 min.", "r²SCAN+D3 relaxation, 4 runs (128 atoms): from 2.3 min (8 k-points, 5 steps) to 6.9 min (8 k-points, 8 steps) on 16 vCPUs (Intel Xeon), summing to 14 min.", "r²SCAN+D3 single point with band energies, 2 runs (128 atoms, 8 k-points): 4.5 min (bands at 34 k-points) and 6.1 min (bands at 15 k-points) on 16 vCPUs (Intel Xeon).", "s-dftd3, D3 dispersion energies at several volumes (128 atoms): 1 s on 4 vCPUs (Intel Xeon).", "Together these used 9.1 vCPU-hours."]}}